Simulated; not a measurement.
{"formula": "SrIn2Sn2", "space_group": "P-3m1", "property": "Mössbauer parameters", "of": {"nucleus": "119Sn"}, "method": {"name": "r²SCAN", "program": "dft", "known_error": "In our tests its isomer shifts missed 27 measured ones by 0.12 mm/s on average, and its splittings were typically a quarter off, and too large for tin(II)."}, "notes": ["The parameters are for atoms at rest. Velocities are for the γ ray of 23.87 keV. The splitting has the sign of eQVzz, for the excited level's tabulated quadrupole moment Q of −132 mb (Stone, IAEA, INDC(NDS)-0833, 2021).", "The isomer shift is against CaSnO₃ or SnO₂, from the density at the nucleus by a straight line that is fitted to the measured shifts of 27 sites. How well it ranks similar crystals hasn't been tested.", "Spin–orbit coupling is left out, which can move the gradients at and beside In and Sn. In our tests it moved some heavy elements' by next to nothing, and Bi's in Bi₂Se₃ by over half.", "The remaining notes are on the crystal's structure and ground state.", "r²SCAN puts grey tin, the reference for Sn, about 0.1 eV per atom too far below white tin, the metal (against the real difference in Mehl et al., arXiv:2010.07168). So a metal's formation energy can be about 0.1 eV too high for each Sn atom, as our fit to measured intermetallics also finds, with a wide scatter. That changes its energy above the hull only where elemental Sn is a competing phase."], "values": {"sites": {"Sn": {"isomer_shift_mm_per_s": 2.05, "quadrupole_splitting_mm_per_s": 0.23, "Vzz_1e21_V_per_m2": -2.79, "asymmetry": 0, "Vzz_axis": "along c (towards a neighbouring In)"}}}, "structure": {"cell": {"a": 4.792, "c": 7.962}, "sites": [["Sr", "1a", 0, 0, 0], ["In", "2d", "1/3", "2/3", 0.3634], ["Sn", "2d", "1/3", "2/3", 0.7491]], "relaxed_in": "r²SCAN", "starting_structure": "a calculated one from the Alexandria database"}, "ground_state": {"method": "r²SCAN", "program": "dft", "energy_above_hull_meV_per_atom": 8, "magnetic_order": "none"}, "notes_on_the_results": {"notes": ["By Löwdin's projections, Sn's valence shell holds 1.31 s and 2.95 p electrons, of which the p orbital along the axis of Vzz holds 1.03 electrons, and the two across it 0.96 each on average. These counts move charge from anions to cations, so they compare only between sites with like neighbours, and to about 0.03 electron. In our tests an imbalance of under 0.2 electron followed the gradient poorly. In a few test crystals an s electron was worth about +3.6 mm/s of shift, and a p electron −0.4."]}, "run_times": {"this_property": ["r²SCAN single point with electric field gradients (5 atoms, 3,087 k-points): 14 s on 16 vCPUs (AMD EPYC).", "r²SCAN single point with electric field gradients (5 atoms, 1,352 k-points): 16 s on 4 vCPUs (AMD EPYC).", "r²SCAN single point (5 atoms, 756 k-points): 17 s on 4 vCPUs (AMD EPYC).", "Together these used 5.9 vCPU-minutes."]}}